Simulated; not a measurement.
{"formula": "NbNi6Cu5", "space_group": "P2/m", "property": "electric field gradients and quadrupole couplings", "method": {"name": "r²SCAN", "program": "our DFT code", "known_error": "In our tests on 74 crystals, 83 quadrupole couplings of various elements lay typically 10% from the measured ones, and within 25% four times in five, though small ones can be far off."}, "notes": ["The gradients are for atoms at rest. Vzz is the tensor's principal value of largest size. A coupling is the size of eQVzz/h, for the isotope's tabulated quadrupole moment Q (Stone, IAEA, INDC(NDS)-0833, 2021). A site's number counts its element's sites in the structure's order."], "caution": "Some of these results are doubtful; see the notes after them.", "values": {"sites": {"Nb": {"Vzz_1e21_V_per_m2": 1.17, "asymmetry": 0.92, "isotope": "93Nb", "quadrupole_coupling_size_MHz": 9.06, "highest_NQR_line_MHz": 1.4}, "Ni1": {"Vzz_1e21_V_per_m2": -3.51, "asymmetry": 0.96, "isotope": "61Ni", "quadrupole_coupling_size_MHz": 13.8, "highest_NQR_line_MHz": 7.87}, "Ni2": {"Vzz_1e21_V_per_m2": 4.62, "asymmetry": 0.14, "isotope": "61Ni", "quadrupole_coupling_size_MHz": 18.1, "highest_NQR_line_MHz": 9.08}, "Cu1": {"Vzz_1e21_V_per_m2": 3.93, "asymmetry": 0.05, "Vzz_axis": "along b (towards a neighbouring Nb)", "isotope": "63Cu", "quadrupole_coupling_size_MHz": 20.9, "highest_NQR_line_MHz": 10.5}, "Cu2": {"Vzz_1e21_V_per_m2": 1.83, "asymmetry": 0.07, "Vzz_axis": "along its bonds to Cu and Nb", "isotope": "63Cu", "quadrupole_coupling_size_MHz": 9.72, "highest_NQR_line_MHz": 4.87}, "Cu3": {"Vzz_1e21_V_per_m2": -0.4, "asymmetry": 0.22, "Vzz_axis": "at 65° to its shortest bond (to Ni)", "isotope": "63Cu", "quadrupole_coupling_size_MHz": 2.14, "highest_NQR_line_MHz": 1.08}}}, "structure": {"cell": {"a": 4.282, "b": 5.205, "c": 6.159, "beta": 94.26}, "sites": [["Nb", "1a", 0, 0, 0], ["Ni", "2j", 0.5, 0.2574, 0], ["Ni", "4o", 0.1538, 0.2531, 0.3356], ["Cu", "1b", 0, 0.5, 0], ["Cu", "2m", 0.3503, 0, 0.6634], ["Cu", "2n", 0.3443, 0.5, 0.6684]], "relaxed_in": "r²SCAN", "starting_structure": "a calculated one from the Alexandria database"}, "ground_state": {"method": "r²SCAN", "program": "our DFT code", "energy_above_hull_meV_per_atom": 81, "magnetic_order": "none"}, "notes_on_the_results": {"notes": ["At Cu3, a coarser mesh of k-points changes the gradient by 9%.", "By Löwdin's projections, Cu1's d orbitals hold 9.70 electrons, and dxy + dx²−y² − (dxz + dyz)/2 − dz² is +0.07, with z along the axis of Vzz; Cu2's d orbitals hold 9.72 electrons, and dxy + dx²−y² − (dxz + dyz)/2 − dz² is +0.03, with z along the axis of Vzz; Cu3's d orbitals hold 9.76 electrons, and dxy + dx²−y² − (dxz + dyz)/2 − dz² is +0.01, with z along the axis of Vzz. These counts move charge from anions to cations, so they compare only between sites with like neighbours, and to about 0.03 electron. A positive imbalance makes Vzz more positive, but uneven p orbitals, which aren't counted, often outweigh it.", "The gradient at Ni1 and Ni2 is less sure than the known error says. In our repeats of gradients over 0.3 × 10²¹ V/m² that passed our other checks, our DFT code's and VASP's sizes differed by over a quarter at 17 of 48 sites of Ni and 12 of 44 of Ir, against 4% of all others.", "At Nb, Ni1 and Ni2, a coarser mesh of k-points may change the gradient by up to a quarter, or by 0.04 × 10²¹ V/m² where it is small.", "Where the asymmetry is near 1, Vzz's sign and axis say little."]}, "run_times": {"this_property": ["Our DFT code, r²SCAN single point with electric field gradients, 2 runs (12 atoms): 36 s (648 k-points) and 64 s (1,344 k-points) on 16 vCPUs (Intel Xeon).", "Our DFT code, r²SCAN single point (12 atoms, 648 k-points): 71 s on 16 vCPUs (Intel Xeon).", "Together these used 46 vCPU-minutes."]}}